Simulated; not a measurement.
{"formula": "Zr2Nb4Ge3C3", "space_group": "C2/c", "property": "orbital make-up of the electronic states", "method": {"name": "r²SCAN, with Löwdin's projections of the states", "program": "our DFT code", "known_error": "In our tests on 61 crystals, our DFT code and VASP agreed within 0.05 eV on a centre and 1 point on a share nine times in ten, but another choice of orbitals often changes a share by 10 to 60% of itself, and typically moves a centre by 0.1 eV, or by 0.3 for an early metal's d and 0.7 for a metal's p."}, "notes": ["Our DFT code projects the states on free atoms' orbitals, made orthogonal by Löwdin's method, and our own script averages over energy, so counts and shares are approximate.", "A shell's centre is the mean energy of the middle 80% of its filled states, over all its element's atoms, and its marks are the means around their 10% and 90% points. Its count includes its share of the bonds, so a formally empty shell has one too.", "Energies are from the Fermi level, and states are counted down to −17 eV. A shell may have gaps between its marks, so its centre is a mean and needn't be a level. Weight in a distant band can pull a mark far out, and the centre too.", "Densities of states are of both spins, and are converged to about 5%, except beside narrow peaks and in dips. Those at the Fermi level are averaged over about 0.1 eV, so beside a steep edge they take in its tail.", "The rest of the states lies in shells that aren't named, such as most elements' outer s, or in no orbital, as between the atoms. Most metals' empty p shells aren't projected on, so their neighbours' counts and shares take in part of that weight."], "structure": {"cell": {"a": 9.737, "b": 5.632, "c": 13.525, "beta": 104.02}, "sites": [["Zr", "8f", 0.0478, 0.0817, 0.8987], ["Nb", "8f", 0.1132, 0.414, 0.0885], ["Nb", "8f", 0.2216, 0.4182, 0.4114], ["Ge", "4e", 0, 0.5497, 0.25], ["Ge", "8f", 0.1832, 0.0995, 0.2507], ["C", "4c", 0.25, 0.25, 0], ["C", "8f", 0.0838, 0.2514, 0.4999]], "relaxed_in": "r²SCAN", "starting_structure": "a calculated one from the Open Quantum Materials Database"}, "values": {"filled_shells": {"Zr 4d": {"electrons_per_atom": 3.0, "centre_eV": -3.15, "lower_mark_eV": null, "upper_mark_eV": -0.6}, "Nb 4d": {"electrons_per_atom": 4.1, "centre_eV": -3.28, "lower_mark_eV": null, "upper_mark_eV": -0.6}, "Ge 4s": {"electrons_per_atom": 1.4, "centre_eV": -8.92, "lower_mark_eV": -10.7, "upper_mark_eV": -5.2}, "Ge 4p": {"electrons_per_atom": 2.8, "centre_eV": -3.19, "lower_mark_eV": -6.6, "upper_mark_eV": -1.1}, "C 2p": {"electrons_per_atom": 3.2, "centre_eV": -4.28, "lower_mark_eV": -5.6, "upper_mark_eV": -2.8}}, "states_at_the_fermi_level_per_eV_per_atom": 0.48, "mean_states_per_eV_per_atom_in_ranges_from_the_fermi_level": {"−1.5 to 0 eV": 0.36, "−0.3 to 0 eV": 0.49, "0 to 0.3 eV": 0.44, "0 to 1.5 eV": 0.5}, "shares_at_the_fermi_level_percent": {"Nb 4d": 55, "Zr 4d": 22, "Ge 4p": 15, "C 2p": 4, "Ge 4s": 1, "the rest": 3}, "states_at_the_fermi_level_per_eV_per_atom_of_its_element": {"Zr 4d": 0.63, "Nb 4d": 0.79, "Ge 4s": 0.026, "Ge 4p": 0.28, "C 2p": 0.082}}, "ground_state": {"method": "r²SCAN", "program": "our DFT code", "energy_above_hull_meV_per_atom": 37, "magnetic_order": "none"}, "notes_on_the_results": {"notes": ["Part of Zr 4d lies far down, among the s bands, which pull its lower mark down to −8.4 eV, so that isn't given as a value.", "Part of Nb 4d lies far down, among the s bands, which pull its lower mark down to −8.1 eV, so that isn't given as a value.", "Within 1.5 eV of the Fermi level the density of states, per eV and atom and averaged over about 0.1 eV, is highest (0.59) at +1.00 eV. Within 1.5 eV of the Fermi level it is lowest (0.26) at −1.05 eV."]}, "run_times": {"this_property": ["Our DFT code, r²SCAN single point with density of states (24 atoms, 8×8×8 k-mesh, 14×14×14 k-mesh for the density of states): 4.0 min on 16 vCPUs (AMD EPYC)."]}}